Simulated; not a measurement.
{"series": "Core levels after adsorption of the compounds MF6 on Ru(0001), with a quarter layer of O in hcp hollows (2×2)", "what_changes": "the central atom M", "about": "These values are gathered from the members' own records, and the series may have further members that aren't given here. A pair of members is compared in the methods that have both. The methods disagree on it if two put it in opposite orders, each by more than any stated margin, and it's otherwise too close to tell if one is within that margin. Signs are counted likewise. A percentage is null where the mean size is within the margin. Agreement between methods doesn't show that they're right.", "quantities": [{"quantity": "shift of the named atom's line from the free molecule's, in eV", "methods_and_checks": ["Plane-wave PAW DFT in VASP 6.6.1, as the difference of total energies with and without a core hole, corrected on a surface for the hole's periodic images. Each functional takes the same structure, which r²SCAN+rVV10 in our DFT code relaxed, mostly from a learned potential's proposal. Each element's binding energies are tied to one measured line, so the functionals' agreement on their size shows little, and it's their changes between members that test them. The runs have a frozen core, and on our test molecules r²SCAN's 2p shifts of Al, Si, P and S were on average 6 to 7% larger than all-electron PySCF's, by up to 0.6 eV, and some metals' were off by as large a share or more. A small shift whose initial- and final-state parts nearly cancel can be off by a larger one. A member with unlike atoms of an element gives the sort that its note names. Unless the quantity names an element, that atom can be of another element from one member to the next, as the one that binds comes first. Outside metals each face has its own zero, its vacuum level, so a change of binding energy between faces includes that of their potentials, and spectra wouldn't show it as it stands. Members can differ in their site and coverage, and their own records have the known errors."], "members": [{"member": "MoF6", "note": "3d5/2 of Mo in MoF6, bonded to 6 F, and to O of the surface; counted from free MoF6's Mo bonded to 6 F; its own record has a doubt; its sort is unchecked against measurements", "r²SCAN": -7.64, "RPBE": -7.28, "PBEsol": -6.98}, {"member": "WF6", "note": "4f7/2 of W in WF6, bonded to 6 F, and to O of the surface; counted from free WF6's W bonded to 6 F; its own record has a doubt; its sort is unchecked against measurements", "r²SCAN": -5.78, "RPBE": -5.57, "PBEsol": -5.4}], "agreement": {"margin": 0.1, "all methods": {"on_each_member's_sign": {"agree": 2, "disagree": 0}, "on_each_pair's_order": {"agree": 1, "disagree": 0}}, "RPBE against r²SCAN": {"on_each_member's_sign": {"agree": 2, "disagree": 0}, "on_each_pair's_order": {"agree": 1, "disagree": 0}, "mean_difference": 0.285, "mean_absolute_difference_as_percent_of_the_mean_size": 4.2, "mean_absolute_difference_in_changes_between_members_as_percent_of_their_mean_size": 8.1}, "PBEsol against r²SCAN": {"on_each_member's_sign": {"agree": 2, "disagree": 0}, "on_each_pair's_order": {"agree": 1, "disagree": 0}, "mean_difference": 0.52, "mean_absolute_difference_as_percent_of_the_mean_size": 7.7, "mean_absolute_difference_in_changes_between_members_as_percent_of_their_mean_size": 15.1}}}, {"quantity": "F 1s binding energy from the Fermi level, in eV", "methods_and_checks": ["Plane-wave PAW DFT in VASP 6.6.1, as the difference of total energies with and without a core hole, corrected on a surface for the hole's periodic images. Each functional takes the same structure, which r²SCAN+rVV10 in our DFT code relaxed, mostly from a learned potential's proposal. Each element's binding energies are tied to one measured line, so the functionals' agreement on their size shows little, and it's their changes between members that test them. The runs have a frozen core, and on our test molecules r²SCAN's 2p shifts of Al, Si, P and S were on average 6 to 7% larger than all-electron PySCF's, by up to 0.6 eV, and some metals' were off by as large a share or more. A small shift whose initial- and final-state parts nearly cancel can be off by a larger one. A member with unlike atoms of an element gives the sort that its note names. Unless the quantity names an element, that atom can be of another element from one member to the next, as the one that binds comes first. Outside metals each face has its own zero, its vacuum level, so a change of binding energy between faces includes that of their potentials, and spectra wouldn't show it as it stands. Members can differ in their site and coverage, and their own records have the known errors."], "members": [{"member": "MoF6", "note": "1s of F in MoF6, bonded to Mo, and to Ru of the surface; its own record has a doubt; its sort is unchecked against measurements", "r²SCAN": 683.42, "RPBE": 683.4, "PBEsol": 683.55}, {"member": "WF6", "note": "1s of F in WF6, bonded to W, and to Ru of the surface; its own record has a doubt; its sort is unchecked against measurements", "r²SCAN": 683.3, "RPBE": 683.28, "PBEsol": 683.41}], "agreement": {"margin": 0.1, "all methods": {"on_each_member's_sign": {"agree": 2, "disagree": 0}, "on_each_pair's_order": {"agree": 1, "disagree": 0}}, "RPBE against r²SCAN": {"on_each_member's_sign": {"agree": 2, "disagree": 0}, "on_each_pair's_order": {"agree": 1, "disagree": 0}, "mean_difference": -0.02, "mean_absolute_difference_as_percent_of_the_mean_size": 0.0, "mean_absolute_difference_in_changes_between_members_as_percent_of_their_mean_size": 0.0}, "PBEsol against r²SCAN": {"on_each_member's_sign": {"agree": 2, "disagree": 0}, "on_each_pair's_order": {"agree": 1, "disagree": 0}, "mean_difference": 0.12, "mean_absolute_difference_as_percent_of_the_mean_size": 0.0, "mean_absolute_difference_in_changes_between_members_as_percent_of_their_mean_size": 16.7}}}, {"quantity": "shift from the substrate's own line, of a surface atom that the species has changed, in eV", "methods_and_checks": ["Plane-wave PAW DFT in VASP 6.6.1, as the difference of total energies with and without a core hole, corrected on a surface for the hole's periodic images. Each functional takes the same structure, which r²SCAN+rVV10 in our DFT code relaxed, mostly from a learned potential's proposal. Each element's binding energies are tied to one measured line, so the functionals' agreement on their size shows little, and it's their changes between members that test them. The runs have a frozen core, and on our test molecules r²SCAN's 2p shifts of Al, Si, P and S were on average 6 to 7% larger than all-electron PySCF's, by up to 0.6 eV, and some metals' were off by as large a share or more. A small shift whose initial- and final-state parts nearly cancel can be off by a larger one. A member with unlike atoms of an element gives the sort that its note names. Unless the quantity names an element, that atom can be of another element from one member to the next, as the one that binds comes first. Outside metals each face has its own zero, its vacuum level, so a change of binding energy between faces includes that of their potentials, and spectra wouldn't show it as it stands. Members can differ in their site and coverage, and their own records have the known errors."], "members": [{"member": "MoF6", "note": "3d5/2 of surface Ru bonded to 9 Ru, and to F of the species; its own record has a doubt; its sort is unchecked against measurements", "r²SCAN": -0.28, "RPBE": -0.26, "PBEsol": -0.23}, {"member": "WF6", "note": "3d5/2 of surface Ru bonded to 9 Ru, and to F of the species; its own record has a doubt; its sort is unchecked against measurements", "r²SCAN": -0.12, "RPBE": -0.1, "PBEsol": -0.07}], "agreement": {"margin": 0.1, "all methods": {"on_each_member's_sign": {"agree": 1, "disagree": 0, "too_close_to_tell": 1}, "on_each_pair's_order": {"agree": 1, "disagree": 0}}, "RPBE against r²SCAN": {"on_each_member's_sign": {"agree": 1, "disagree": 0, "too_close_to_tell": 1}, "on_each_pair's_order": {"agree": 1, "disagree": 0}, "mean_difference": 0.02, "mean_absolute_difference_as_percent_of_the_mean_size": 10.0, "mean_absolute_difference_in_changes_between_members_as_percent_of_their_mean_size": 0.0}, "PBEsol against r²SCAN": {"on_each_member's_sign": {"agree": 1, "disagree": 0, "too_close_to_tell": 1}, "on_each_pair's_order": {"agree": 1, "disagree": 0}, "mean_difference": 0.05, "mean_absolute_difference_as_percent_of_the_mean_size": 25.0, "mean_absolute_difference_in_changes_between_members_as_percent_of_their_mean_size": 0.0}}}]}